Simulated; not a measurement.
{"formula": "SrPd2P2", "space_group": "I4/mmm", "property": "electron–phonon coupling and superconductivity", "method": {"name": "Harmonic phonons and their coupling to the electrons by linear response in r²SCAN, without spin–orbit coupling, and then the isotropic Eliashberg equations, with an assumed μ* of 0.13, the conventional value (arXiv:cond-mat/9604124), which we take at the phonons' root mean square energy", "program": "dft", "known_error": "In our tests on 39 superconductors it gave 0.3 to 5.5 times the measured transition temperature, and typically 1.3 times, on 20 its λ was typically 1.5 times the value inferred from experiment, and a few metals that hardly superconduct, or don't, got transitions of up to 12 K."}, "notes": ["The mesh of phonons stands for a supercell 12 Å wide. The electrons' smearing of 0.4 eV, with which the phonons were calculated, can hide a weak charge-density wave. For the sums over the Fermi surface, the phonons and their coupling were interpolated onto a much denser mesh.", "Our own script gets the gap at 0 K, which is Δ and not 2Δ, from the isotropic transition by Mitrović's fit, the coherence length from that gap, and the penetration depth from λ and the plasma energy, as means over directions for a crystal without defects."], "caution": "Some of these results are doubtful; see the notes after them.", "values": {"electron_phonon_coupling_lambda": 0.53, "lambda_by_the_element_that_moves": {"Sr": 0.05, "Pd": 0.35, "P": 0.13}, "three_lowest_branches_share_of_lambda_percent": 44, "most_strongly_coupled_share_of_the_zone_that_gives_half_of_lambda_percent": 40, "superconducting_temperature_K": 1.2, "superconducting_temperature_at_other_mu_star_K": {"0.10": 1.9, "0.16": 0.65}, "superconducting_temperature_anisotropic_K": 1.6, "superconducting_temperature_by_mcmillans_formula_K": 1.4, "superconducting_temperature_by_allen_and_dynes_formula_K": 1.4, "superconducting_gap_meV": 0.18, "gap_spread_percent": 96, "london_penetration_depth_nm": 49, "coherence_length_nm": 530, "sommerfeld_coefficient_with_phonon_enhancement_mJ_per_K2_per_mol_of_formula_units": 6.4, "states_of_both_spins_at_fermi_level_per_eV_per_atom": 0.36, "plasma_energy_eV": 5.0, "root_mean_square_fermi_speed_1e6_m_per_s": 0.68, "coupling_weighted_logarithmic_mean_phonon_energy_meV": 12, "coupling_weighted_root_mean_square_phonon_energy_meV": 18, "lambda_times_mean_square_phonon_energy_meV2": 170, "phonon_energy_below_which_half_of_lambda_lies_meV": 10, "highest_phonon_energy_meV": 47}, "measured": ["The measured electron–phonon coupling is 0.42, by McMillan's formula, from the critical temperature, on a single crystal (Blawat et al., Physical Review Materials, 2020).", "The measured superconducting critical temperature is 0.7 K, by heat capacity, on a single crystal (Blawat et al., Physical Review Materials, 2020).", "The measured Sommerfeld coefficient is 6.13 mJ/K² per mole of formula units, by low-temperature heat capacity, on a single crystal (Blawat et al., Physical Review Materials, 2020).", "The coupling isn't measured directly. It is fitted to a tunnelling spectrum, or worked out from the critical temperature with an assumed Coulomb repulsion.", "A measured coefficient includes the enhancement of the electrons' mass by phonons and by spin fluctuations.", "Measured: Sommerfeld coefficient 1.23 mJ/(K² mol of atoms) (by low-temperature heat capacity, on a single crystal).", "Measured: electron–phonon coupling constant 0.42 (single crystal, by McMillan's formula).", "Measured: superconducting temperature 0.7 K (ThCr2Si2 type)."], "structure": {"cell": {"a": 4.25, "c": 9.768}, "sites": [["Sr", "2a", 0, 0, 0], ["Pd", "4d", 0, 0.5, 0.25], ["P", "4e", 0, 0, 0.3862]], "relaxed_in": "r²SCAN", "starting_structure": "a measured one from the Crystallography Open Database"}, "ground_state": {"method": "r²SCAN", "program": "dft", "energy_above_hull_meV_per_atom": 6, "magnetic_order": "none"}, "notes_on_the_results": {"notes": ["The anisotropic transition temperature is from equations that let the gap vary over the Fermi surface, and follow the density of states away from the Fermi level. At a quarter of that temperature, the middle 90% of the states at the Fermi level have gaps of 0.11 to 0.31 meV, a spread of 96% of their mean.", "With an eighth of the points on the mesh for the Fermi surface, λ comes out within 1%, and the transition within 0.1 K. The full mesh's density of states is within 3% of the converged one. The phonons' own mesh wasn't refined. At q = (0.5, 0, 0.5) in the reciprocal axes of the cell that is given, where a distortion would double the primitive cell, the phonons are merely interpolated, so an instability there could be missed.", "The remaining notes are on the crystal's structure and ground state.", "Learned potentials relaxed some other structures of this formula and put them higher, and DFT didn't calculate them, so one may still be lower."]}, "run_times": {"this_property": ["r²SCAN single point, 2 runs (5 atoms): 4 s (128 k-points) and 9 s (972 k-points) on 4 vCPUs.", "r²SCAN relaxation (5 atoms, 432 k-points, 2 steps): 10 s on 4 vCPUs (Intel Xeon).", "r²SCAN DFPT electron–phonon coupling with its ground state, Boltzmann resistivity and Eliashberg equations (5 atoms, 432 k-points, 16-point q-mesh, 8,192-point fine k- and q-mesh): 38 min on 16 vCPUs (AMD EPYC).", "Together these used 10 vCPU-hours."]}}